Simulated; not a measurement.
{"formula": "C6H4CuN6O4", "space_group": "C2/m", "property": "refractive index and optical absorption", "method": {"name": "r²SCAN+rVV10 by independent particles, moved to HSE06's gap, without excitons, local fields, phonons or spin–orbit coupling", "program": "dft", "known_error": "We have no test on magnets, and in our tests on 54 other crystals with direct gaps over 1.2 eV, it missed the refractive index measured below the gap by 3% on average."}, "notes": ["In a magnet one shift for all transitions is crude, and those within an ion's own shell, which colour many such crystals, are missing. Local fields would lower the index and the absorption most for light polarised perpendicular to its layers. In our tests on four layered semiconductors, that index less the one within the layers was 0.2 to 0.6 too high, so a large birefringence may be half the real one, and a small one many times too small or of the wrong sign.", "The onsets share the error of HSE06's gap. In our tests on nine magnetic oxides of copper, HSE06's gap was always wider than the measured one, by 1.4 eV on average.", "Coordinates of k are in the reciprocal axes of the conventional cell.", "The remaining notes are on the crystal's structure and ground state.", "Without a U, the gap in r²SCAN+rVV10 of a compound with moments on an open d shell can be several times too narrow.", "r²SCAN+rVV10 can choose the wrong magnetic order, or give one to a crystal that really has none."], "caution": "Some of these results are doubtful; see the notes after them.", "structure": {"cell": {"a": 18.744, "b": 7.639, "c": 7.187, "beta": 107.51}, "sites": [["Cu", "4e", 0.25, 0.25, 0], ["C", "4i", 0.0476, 0, 0.7783], ["C", "4i", 0.3169, 0, 0.5309], ["C", "8j", 0.0943, 0.1457, 0.822], ["C", "8j", 0.1939, 0.354, 0.5917], ["O", "8j", 0.0632, 0.1424, 0.3385], ["O", "8j", 0.1667, 0.3575, 0.1825], ["N", "4i", 0.031, 0, 0.3035], ["N", "4i", 0.3293, 0, 0.7328], ["N", "8j", 0.1645, 0.0895, 0.8876], ["N", "8j", 0.2113, 0.4104, 0.7742], ["H", "8j", 0.0805, 0.2828, 0.8092], ["H", "8j", 0.1879, 0.2173, 0.5536]], "relaxed_in": "r²SCAN+rVV10", "starting_structure": "a measured one from the Crystallography Open Database"}, "values": {"refractive_index_at_long_wavelengths": 1.75, "electronic_permittivity": 3.07, "refractive_index_at_589_nm": 1.8, "refractive_index_at_589_nm_by_polarisation": {"at 24° from a": 1.67, "at 41° from c": 1.81, "along b": 1.92}, "birefringence_at_long_wavelengths": 0.234, "birefringence_at_589_nm": 0.25, "abbe_number": 21, "onset_of_direct_absorption_at_1_per_μm_eV": 3.72, "onset_above_band_gap_eV": 0.03, "onset_of_direct_absorption_at_10_per_μm_eV": 3.72, "direct_absorption_at_589_nm_per_μm": 0, "efficiency_of_an_ideal_solar_cell_0.5_μm_thick_by_direct_absorption_percent": 0.4}, "ground_state": {"method": "r²SCAN+rVV10", "program": "dft", "energy_above_hull_meV_per_atom": 557, "magnetic_order": "antiferromagnetic"}, "notes_on_the_results": {"notes": ["Every transition is moved up by 1.85 eV, which makes the least direct gap 3.72 eV, as in HSE06. The band gap in HSE06 is 3.68 eV, and without phonons nothing is absorbed between the two.", "The transition across r²SCAN+rVV10's least direct gap, at the zone-boundary point k = (0.5, 0.5, 0), is weak: its Kane energy 2|p|²/m is 0.13 eV, as a mean over polarisations. No transition at that point up to 3.0 eV higher has a mean Kane energy of 1 eV. But absorption is strong just above that gap, so the transition across the least direct gap doesn't describe the edge.", "Some polarisation reaches 1 per μm at 3.72 eV, but from 3.88 to 4.07 eV none does, and only at 4.48 eV do they all. The first polarisation lies along b and the last along b, 0° apart. In between, the strongest absorption falls back to 0.00 per μm, at 3.97 eV.", "Up to 11 eV, the mean ε₂, smoothed, has peaks of 4.0 at 5.6 eV, 3.1 at 6.9 eV and 1.3 at 10.0 eV.", "A weaker band lies below the main absorption, and the onset at 1 per μm may be either's."]}, "run_times": {"this_property": ["HSE06 single point with band energies (42 atoms, 16 k-points, bands at 7 k-points, spin-polarised): 81 s on 16 vCPUs (AMD EPYC).", "r²SCAN+rVV10 single point with independent-particle optics, 2 runs (42 atoms, 84 k-points, spin-polarised): 2.4 min (1 k-point for the optics, 57 empty bands) and 27 min (112 empty bands) on 16 vCPUs (AMD EPYC).", "Together these used 8.1 vCPU-hours."]}}